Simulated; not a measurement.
{"formula": "Bi2Ti2O7", "space_group": "C2/m", "property": "point defect", "of": {"defect": "V on Ti's site"}, "method": {"name": "r²SCAN supercell at one k-point, searched from several starting structures in PBEsol, relaxed in VASP, given its energies by single points in our DFT code, corrected for its size, and set against HSE06's band edges", "program": "VASP 6.6.1 for the supercells' structures, with our DFT code for their energies, our DFT code for the band edges and the permittivity, and pydefect 0.10.1 for the correction", "known_error": "Twenty-nine levels of Ti to Cu, nearly all in tetrahedral semiconductors, were 0.2 eV from measured ones on average, but both in gaps of over 3.5 eV were 0.8 too high; formation energies were 0.5 eV off for Schottky and Frenkel pairs, nearly all in halides, and a like calculation of neutral oxygen vacancies was 0.8 eV off. All those tests but the oxygen vacancies' had VASP's energies for the supercells, and not our DFT code's. The cells weren't relaxed again in our DFT code, which would usually change the energies only slightly. A capture's relaxation and emission peak are more sensitive to that."}, "notes": ["Charges from +1 to −1 were calculated, in a supercell of 66 atoms whose images lie 9.7 Å apart. There, at one mean-value k-point, away from Γ, VASP relaxed 14 defect structures with PBEsol, and then, with r²SCAN, the best at each charge that the defect held. A relaxation stops, often at its first step in the second functional, once it is predicted to gain under 4 meV more in the first or 8 meV in the second, and that gain is counted. One that runs out of steps may have up to 50 meV left. The size correction (after Kumagai and Oba) uses a static permittivity of 14 to 42 by axis.", "Where V has a partly filled d or f shell, its levels are less sure, since r²SCAN misplaces such a shell.", "The remaining notes are on the crystal's structure and ground state.", "With spin–orbit coupling a gap in r²SCAN is usually too narrow, so it needn't be nearer the real one than the gap without."], "caution": "Some of these results are doubtful; see the notes after them.", "values": {"host_band_gap_eV": 3.86, "stable_charges": [1, 0, -1], "transition_levels": [{"charges": "+1/0", "above_valence_band_eV": 2.64, "below_conduction_band_eV": 1.22}, {"charges": "0/-1", "above_valence_band_eV": 2.84, "below_conduction_band_eV": 1.02}], "formation_energy_with_fermi_level_at_valence_band_top_eV": {"+1": -2.12, "0": 0.52, "-1": 3.36}, "formation_energy_with_fermi_level_in_mid_gap_eV": -0.19, "growth_for_these_energies": {"favours_the_defect": "most", "chemical_potentials_from_elements_at_0_K_eV": {"V": -3.8, "Ti": -5.52}, "in_equilibrium_with": ["the phases into which the crystal would decompose, in its place", "elemental Bi", "solid Bi₄Ti₃O₁₂ from the Materials Project", "solid Bi₂Ti₄O₁₁ from the Materials Project", "solid Bi₆TiV₂O₁₆ (structure by analogy)"]}, "unpaired_electrons": {"+1": 0, "0": 1, "-1": 2}, "capture_of_a_carrier": {"charge_before": 0, "captures": "hole", "zero_phonon_line_eV": 2.64, "relaxation_energy_eV": 0.91, "mean_phonon_energy_meV": 82, "huang_rhys_factor": 11.2, "classical_barrier_to_nonradiative_capture_eV": 0.82, "emission_peak_if_radiative_eV": 1.73, "emission_width_at_300_K_eV": 0.67}}, "structure": {"cell": {"a": 7.598, "b": 8.203, "c": 5.18, "beta": 96.2}, "sites": [["Bi", "4g", 0, 0.2845, 0], ["Ti", "4i", 0.2391, 0, 0.4594], ["O", "2c", 0, 0, 0.5], ["O", "4i", 0.3922, 0, 0.7719], ["O", "8j", 0.2254, 0.3279, 0.7408]], "relaxed_in": "r²SCAN", "starting_structure": "a calculated one from the Alexandria database"}, "ground_state": {"method": "r²SCAN", "program": "our DFT code", "energy_above_hull_meV_per_atom": 47, "magnetic_order": "none"}, "notes_on_the_results": {"notes": ["Aligned by the mean electrostatic potential, HSE06's valence-band top lies 0.40 eV below r²SCAN's, and its conduction-band bottom 0.36 eV above r²SCAN's, whose gap is 3.10 eV with the supercell's settings. These values leave out spin–orbit coupling, which narrows the ground state's gap by 0.32 eV. Unless it is said below, a deep level stays put while those edges move, so its depth changes by that edge's shift.", "The formation energies and levels are from single points in our DFT code with r²SCAN, at the same k-point, on the structures that VASP relaxed: the perfect cell's and the defect's at charges of +1, 0 and −1. The elements' energies are our DFT code's too, as the chemical potentials are. The structures, the spins, the orbitals that decide which states count and the relaxation that follows a capture are VASP's. So are r²SCAN's own gap and band edges above.", "At a charge of +1, it has 4 O at 1.70 to 1.78 Å, where Ti had 4 O at 1.79 to 1.89 Å. At a charge of 0, with one unpaired electron and 85% of the atoms' spin on one V, it has 4 O at 1.77 to 1.84 Å, where Ti had 4 O at 1.79 to 1.89 Å. At a charge of −1, with two unpaired electrons and 89% of the atoms' spin on one V, it has 4 O at 1.87 to 1.93 Å, where Ti had 4 O at 1.79 to 1.89 Å.", "These energies put the crystal 47 meV per atom above its competing phases of other formulas, so it is taken as level with them, which narrows the chemical potentials' range or fixes them.", "At a charge of 0 the defect can capture a hole from the valence-band top, which frees 2.64 eV. The atoms then move, by 2.2 amu^½ Å in mass-weighted distance, and give 0.91 eV to phonons, so the emission peaks at 1.73 eV. Of that relaxation, 0.30 eV is the correction for the cell's size, mostly for the ions' polarisation beyond it. The motion and its forces are only those within the cell. By the forces that set off that motion, the phonons' mean energy is 82 meV, and so the Huang–Rhys factor is 11. That makes the band 0.64 eV wide at half its height in the cold, and 0.67 eV at 300 K. The two states' parabolas cross 0.82 eV up, which is the classical barrier to capture without light. Any error in HSE06's gap passes into these energies. Stiff modes rule the phonons' mean energy, so the Huang–Rhys factor is a lower bound. This isn't the light of a transition within V's own d or f shells, which wasn't calculated. In our tests in GaN, this method's emission peaks were 0.15 to 0.9 eV too low.", "O₂ is taken as no richer than at 1000 K and 1 bar, and all else is at 0 K. With the Fermi level less than 2.12 eV above the valence-band top, or less than 0.50 eV below the conduction-band bottom, its energy is below zero, so it would form until it had pushed the Fermi level back.", "The charge 0 is stable by only 0.10 eV, which is within this method's error, so it may not be stable at all. Only the nearest neighbours are listed, so longer bonds may be left out. In such a compound of Bi and Ti, HSE06's gap may be too wide as well as too narrow, and the levels' depths err with it. The edges' error also passes into the formation energies of charged states, and of those with a shallow or localised carrier.", "The remaining notes are on the crystal's structure and ground state.", "Another structure of this formula, one from the Materials Project in space group Pna2_1, lies 29 meV per atom below the crystal.", "Without spin–orbit coupling, a wide gap in r²SCAN of an oxide of Bi is typically within about 10% of the measured edge of absorption."]}, "run_times": {"this_property": ["Our DFT code, r²SCAN single point, 5 runs: from 7 s (11 atoms, 54 k-points) to 51 s (66 atoms, 1 k-point, spin-polarised, charged cell) on 4 vCPUs, summing to 2.4 min.", "Our DFT code, HSE06 single point with band energies (11 atoms, 36 k-points, bands at 4 k-points): 45 s on 16 vCPUs (AMD EPYC).", "Our DFT code, r²SCAN single point with band energies (11 atoms, 128 k-points, bands at 4 k-points): 8 s on 4 vCPUs (AMD EPYC).", "Our DFT code, r²SCAN DFPT Γ-point phonons, permittivity and Born charges with their ground state (11 atoms, 54 k-points, further k-points of its own for the field's response): 20 s on 16 vCPUs (AMD EPYC).", "pydefect, finite-size charge corrections, 15 runs: 2 to 5 s each on 4 vCPUs (AMD EPYC), summing to 36 s.", "Its runs, timed or not, include those on the perfect crystal, and any on an element, but not those behind its hull of competing phases."]}}